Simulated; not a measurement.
{"formula": "Bi2GeS4", "space_group": "Pnma", "property": "spin–orbit splittings at the band edges", "method": {"name": "r²SCAN with spin–orbit coupling", "program": "dft", "known_error": "In our tests on 11 semiconductors with no atom heavier than tellurium, r²SCAN's split-off energies were typically 5% under the measured ones (in Carrier and Wei, arXiv:cond-mat/0403409), while its gaps are usually too narrow, and its spin splittings have had only one test against measurement (Sakano et al., arXiv:1205.3005)."}, "notes": ["The bands, and so the gap, were made self-consistent with spin–orbit coupling, with no atom moved.", "The crystal has an inversion, which with time reversal keeps every level twofold, so no band's spins are split.", "Coordinates of k are in the reciprocal axes of the conventional cell.", "The remaining notes are on the crystal's structure and ground state.", "Without spin–orbit coupling, the gap in r²SCAN+rVV10 of a compound of Pb, Bi or Po can be far wider than the real one, as it is in PbTe and Bi₂Te₃.", "With spin–orbit coupling a gap in r²SCAN+rVV10 is usually too narrow, so it needn't be nearer the real one than the gap without."], "caution": "The crystal's structure or ground state is in some doubt; see the notes after the results.", "values": {"r²SCAN_gap_without_the_coupling_eV": 1.1, "r²SCAN_gap_with_the_coupling_eV": 0.72, "valence_top_at": "near k = (0, 0, 0.42)", "conduction_bottom_at": "near k = (0.42, 0, 0)", "valence_spin_splitting_meV": 0, "valence_spin_splitting_coefficient_α_eV_Å": 0, "conduction_spin_splitting_meV": 0, "conduction_spin_splitting_coefficient_α_eV_Å": 0}, "structure": {"cell": {"a": 11.921, "b": 3.934, "c": 14.656}, "sites": [["Bi", "4c", 0.0642, 0.25, 0.1026], ["Bi", "4c", 0.0893, 0.25, 0.5978], ["Ge", "4c", 0.2247, 0.25, 0.8226], ["S", "4c", 0.0309, 0.25, 0.7844], ["S", "4c", 0.0602, 0.25, 0.408], ["S", "4c", 0.2569, 0.25, 0.2104], ["S", "4c", 0.3509, 0.25, 0.4867]], "relaxed_in": "r²SCAN+rVV10", "starting_structure": "a guess, made by putting other elements into another crystal's structure, and relaxing or resizing it with learned potentials"}, "ground_state": {"method": "r²SCAN+rVV10", "program": "dft", "energy_above_hull_meV_per_atom": 60, "magnetic_order": "none"}, "notes_on_the_results": {"notes": ["Without the coupling, neither edge is a threefold level that lies clear of the other bands, so no split-off energy is given.", "The remaining notes are on the crystal's structure and ground state.", "The ground state's band edges weren't searched for again with spin–orbit coupling, so its gap with that may be too wide."]}, "run_times": {"this_property": ["r²SCAN single point (28 atoms, 12 k-points): 28 s on 4 vCPUs (AMD EPYC).", "r²SCAN single point (28 atoms, 56 k-points): 15 s on 16 vCPUs (AMD EPYC).", "r²SCAN single point with band energies, 2 runs (28 atoms, 12 k-points): 12 s (bands at 13 k-points) and 20 s (bands at 45 k-points) on 16 vCPUs (AMD EPYC).", "r²SCAN single point with band energies (28 atoms, 12 k-points, bands at 7 k-points): 35 s on 4 vCPUs (AMD EPYC).", "r²SCAN+SOC single point with band energies (28 atoms, 12 k-points, with a search for the band edges over many further k-points): 87 s on 16 vCPUs (AMD EPYC).", "Together these used 40 vCPU-minutes."]}}